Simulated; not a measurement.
{"formula": "ZnHfN2", "space_group": "P3m1", "property": "spontaneous polarisation and its reversal", "method": {"name": "r²SCAN, by the Berry phase along a path from a relaxed non-polar structure, at 0 K", "program": "The DFT code, with our own scripts for that structure, the path, the branch and the barrier", "known_error": "In our tests on 22 ferroelectric phases, the polarisation at 0 K was typically 28% from the one measured at finite temperature and usually too high, by half or more in all five with barriers under 5 meV per atom. At worst it was 6.6 times the measured one in SrBi₂Ta₂O₉ and 3.5 times in Sn₂P₂S₆, or 1.9 and 2.3 times other published values, which we took up only after seeing those misses. No measurement tests the barrier or the field."}, "notes": ["The polarisation is the change from the reference, a non-polar structure halfway to the reversed crystal, on the one branch that the Berry phase follows over 6 points of a path from there to the crystal, which are interpolated and not relaxed. It is the charge that this route carries, and one that moves other atoms, or turns whole molecules, can give another size or the opposite sign.", "The reference was relaxed with its symmetry held, and is given with its own axes, origin and order of sites.", "The reference is the top of the path. Another route could be easier.", "The ideal field comes from the path's steepest slope of the energy against the polarisation, with the whole crystal turning over at once. Real crystals switch at far lower fields, by moving the walls between domains, if they don't break down first.", "Of two possible references that were found, DFT was given only the one that a learned potential, PET-OMat, chose after relaxing each itself. No value here is the potential's.", "The values leave out spin–orbit coupling.", "The remaining notes are on the crystal's structure and ground state.", "The gap in r²SCAN is typically 20 to 30% too narrow, by our tests."], "caution": "The crystal's structure or ground state is in some doubt; see the notes after the results.", "structure": {"cell": {"a": 3.246, "c": 5.281}, "sites": [["Zn", "1a", 0, 0, 0], ["Hf", "1b", "1/3", "2/3", 0.4493], ["N", "1a", 0, 0, 0.6345], ["N", "1c", "2/3", "1/3", 0.1946]], "relaxed_in": "r²SCAN", "starting_structure": "a calculated one from the Materials Project"}, "values": {"spontaneous_polarisation_μC_per_cm2": 61.8, "switching_barrier_upper_bound_meV_per_atom": 87.4, "polar_well_depth_upper_bound_meV_per_atom": 87.4, "ideal_switching_field_upper_bound_MV_per_cm": 31.2, "its_components_along_the_axes_μC_per_cm2": {"c": 61.8}, "quanta_between_branches_μC_per_cm2": {"c": 176}, "shifts_along_the_polarisation_Å": {"Zn": 0.45, "Hf": 0.18, "N1": 0.04, "N2": -0.04}, "reference_band_gap_eV": 1.93, "reference_energy_above_the_crystal_meV_per_atom": 87.4, "reference_structure": {"space_group": "C2/m", "cell": {"a": 5.576, "b": 3.324, "c": 5.339, "beta": 92.4}, "sites": [["Zn", "2a", 0, 0, 0], ["Hf", "2d", 0, 0.5, 0.5], ["N", "4i", 0.1796, 0, 0.7122]]}}, "ground_state": {"method": "r²SCAN", "program": "dft", "energy_above_hull_meV_per_atom": 0, "magnetic_order": "none"}, "notes_on_the_results": {"notes": ["The shifts of the crystal's sites run from the reference to the crystal, and are measured from the mean of the N atoms. The largest shift in any direction is 1.04 Å, of Zn.", "The path has a gap at every point that was calculated.", "The remaining notes are on the crystal's structure and ground state.", "Learned potentials relaxed some other structures of this formula and put them higher, and DFT didn't calculate them, so one may still be lower."]}, "run_times": {"this_property": ["The learned potential PET-OMat, screening of polarisation-switching paths (4 atoms, 2 paths): 11 s on 4 vCPUs (AMD EPYC).", "r²SCAN relaxation (4 atoms, 180 k-points, 10 steps): 31 s on 4 vCPUs (Intel Xeon).", "r²SCAN single point (4 atoms, 784 k-points): 14 s on 4 vCPUs (Intel Xeon).", "r²SCAN single point with band energies, 2 runs (4 atoms, 180 k-points): 4 s (bands at 17 k-points) and 9 s (bands at 283 k-points) on 4 vCPUs (Intel Xeon).", "r²SCAN single point with Berry-phase polarisation, 6 runs (4 atoms, 700 k-points): 17 to 31 s each on 4 vCPUs (Intel Xeon), summing to 2.5 min.", "Together these used 14 vCPU-minutes."]}}